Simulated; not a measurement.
{"fragment": "Si2H6", "formula": "Si2H6", "covered_by": "Si*, 20 in the cell, or 12.6 a nm²", "face": "MnP-type RhSi(011)", "about": "Part of a network of reactions for the thermal atomic layer deposition of RhSi on itself. The slab was cut from the crystal at rev-vdW-DF2's lattice (a = 5.570, b = 3.107, c = 6.393 Å), and is 7.0 Å thick, with its lowest 50% of atoms held and Si outermost. In rev-vdW-DF2 it had the lowest surface energy of 38 endings of 9 low-index faces that aren't polar, each in its smallest cell, at chemical potentials midway between those of the film's equilibria with its two neighbouring solids. In rev-vdW-DF2's tests of this slab with Cl, CO and an adatom, a finer k-mesh than the energies' moved an energy of adsorption by up to 0.02 eV (1.2%), and more held layers by 0.05 eV (3.8%), where the percentages are of those energies' mean size. The film is taken to be this form of the crystal, though it may grow in another, or be amorphous.", "method": "Plane-wave PAW DFT in our DFT code. rev-vdW-DF2 made the structures and vibrations, from starts that learned potentials proposed, and r²SCAN+rVV10, optB88-vdW and RPBE are single points on those structures. optB88-vdW is close kin to rev-vdW-DF2, so their agreement shows little. RPBE has no dispersion, so it binds large fragments too weakly, to the slab and to each other. A star marks what is adsorbed. Energies are electronic, with no zero-point energy unless they say so. PET-MAD ran with D3 dispersion. The slab is Rh48Si48, with its lowest 48 atoms held, in a cell of 1.58 nm² by 27.5 Å, with a dipole correction. Its k-mesh is 2×2 shifted for structures and 2×2 shifted for energies, which are extrapolated from a Gaussian smearing of 0.2 eV. Each energy had a search for lower electronic states. rev-vdW-DF2's also tested for a magnet, and the other methods have spin only where it found one. In a bond or a structure the slab's atoms are marked (s) and the layer's (l), and z is from the slab's highest atom under the layer alone. Atoms count as bonded within 1.22 times the sum of their covalent radii plus 0.1 Å, and hollows of different stacking aren't told apart. Wavenumbers are with the slab held still, so by the reduced mass the stretch of a bond to one of its atoms is too low, by up to about half where that atom is much the lighter. The layer is held still too, so the stretch of a heavy atom's bond to one of its light atoms can be several times too low. The layer serves as the surface. Its atoms stay near their places in the lowest arrangement found in which all touch the slab, and none of the slab's moves by over about 1.8 Å. Each energy is taken against that layer alone. Whatever the equation names is added to the whole layer. Whether such a layer would form, or last at a process's temperature, isn't tested here.", "the_layer_alone_in_rev-vdW-DF2": {"copies_by_their_bonds": {"Si to 2 Rh and 1 Si": 8, "Si to 1 Rh and 1 Si": 7, "Si to 1 Si": 3, "Si to 2 Rh": 1, "Si to 1 Rh and 2 Si": 1}, "contacts_of_bonding_length_between_copies": {"Si–Si": 27}}, "known_errors": ["Against 9 binding energies of H, O and small molecules on Ru, Rh and Ir, derived from measurements, the mean absolute error was 0.33 eV (29% of the mean size) in rev-vdW-DF2, 0.49 (43%) in r²SCAN+rVV10, 0.33 (29%) in optB88-vdW and 0.29 (25%) in RPBE. In rev-vdW-DF2, all of them were too strong. RPBE's error is mostly that of NH₃ and two alkanes, which it binds too weakly or not at all. In rev-vdW-DF2, 7 differences between them of over 0.2 eV (0.61 on average) were 25% off, and 100% had the right sign. So rev-vdW-DF2 missed our pass mark (0.2 eV and 25%, with differences under 50% off and 85% right in sign). Trends between faces are barely tested. No measured case had a halogen, a precursor or a large ligand, or was on Mo or a compound.", "That check is of clean faces. Among spectators only two values were checked, water's binding among O on Ru and CO's barrier to burning among O on Rh (with 0.44 of a layer, against the measured 0.5), and the mean absolute error was 0.18 eV (20% of the mean size) in rev-vdW-DF2, 0.33 (37%) in r²SCAN+rVV10, 0.18 (21%) in optB88-vdW and 0.27 (30%) in RPBE. These are too few for a pass.", "A lower arrangement may exist. A fragment that is no step's reactant has seldom had such a start.", "Of 161 random states and tops on covered faces, a search twice as long from another seed found one lower by over 0.1 eV for 29 (18%), by 1.12 eV at most, and only a higher one for 25. It found one for 1 of the 2 that had none.", "In 14 random cases with no spin in the narrower cells, VASP's r²SCAN+rVV10 gave the saddles' heights over their two ends within 0.008 eV of this program's on average (1.0% of their mean size), and 0.04 eV at worst."], "search": "The learned potential PET-MAD relaxed 40 starts, and then 16 changes to the lowest. The starts brought the free molecule down onto the layer, so a lower form may lie behind a barrier. Another learned potential relaxed the lowest again, with more starts. DFT relaxed 5 of the proposed structures.", "reaction": "Si2H6(g) → Si2H6*", "its_energy_eV": {"covered": {"rev-vdW-DF2": -0.44, "r²SCAN+rVV10": -0.42, "optB88-vdW": -0.53, "RPBE": 0.23, "range": "0.76 eV, 188% of their mean size (0.11 eV without RPBE)", "signs": "differ, but only by RPBE's"}}, "in_rev-vdW-DF2": {"bonded": "no bond to the slab", "bonded_on_the_clean_face": "Si to 2 Rh and 1 Si (×2); H to 1 Rh (×2)", "bonds_to_the_slab_Å": "none, and the nearest contact is 3.20 Å", "own_bonds_Å": {"Si1–H2": 1.5, "Si1–H3": 1.5, "Si1–H4": 1.5, "Si1–Si5": 2.35, "Si5–H6": 1.5, "Si5–H7": 1.5, "Si5–H8": 1.5}, "bader_charge_e": -0.05, "bader_charges_e": {"Si1": 1.92, "H2": -0.64, "H3": -0.66, "H4": -0.65, "Si5": 1.94, "H6": -0.64, "H7": -0.66, "H8": -0.65}, "work_function_eV": {"the_layer_alone": 4.66, "with_it": 4.65}, "wavenumbers_cm-1": "37 37 50 57 83 120 160 359 368 414 594 601 803 879 899 903 915 916 2124 2133 2140 2141 2151 2153"}, "notes": ["Si2H6* is bound differently on the clean face (Si to 2 Rh and 1 Si (×2); H to 1 Rh (×2)), so the two faces' values are of unlike states."], "doubts": ["Some of these results are doubtful; see the notes after them."], "notes_on_the_results": {"doubts": ["In rev-vdW-DF2 4 of 6 starts of Si2H6* on the clean face didn't stay as they were. The lowest of those became SiH3SiH2* + H*, 0.06 eV above the given state, which may be short-lived."]}, "run_times": ["a search for a fragment's layers with the learned potential PET-MAD (132 atoms): 6,828 s on 16 vCPUs (AMD EPYC).", "anneals by molecular dynamics, and relaxations with a learned potential, and not DFT (116 atoms): 104 s on one shared H100.", "relaxations with a learned potential, and not DFT, 2 runs (116 to 124 atoms): 1 to 11 s each on one shared H100.", "rev-vdW-DF2 relaxation of a slab in our DFT code, 9 runs (116 to 124 atoms): 104 to 868 s each on 16 vCPUs (AMD EPYC, Intel Xeon).", "rev-vdW-DF2 single point on a slab in our DFT code, with a search for lower electronic states, 4 runs (116 to 124 atoms): 54 to 609 s each on 16 vCPUs (AMD EPYC, Intel Xeon).", "a search for a fragment's poses with the learned potential PET-MAD (124 atoms): 293 s on 16 vCPUs (Intel Xeon).", "r²SCAN+rVV10 single point on a slab in our DFT code, with a search for lower electronic states, 2 runs (116 to 124 atoms): 153 to 168 s each on 16 vCPUs (AMD EPYC).", "optB88-vdW single point on a slab in our DFT code, with a search for lower electronic states, 2 runs (116 to 124 atoms): 54 to 109 s each on 16 vCPUs (Intel Xeon).", "RPBE single point on a slab in our DFT code, with a search for lower electronic states, 2 runs (116 to 124 atoms): 56 to 67 s each on 16 vCPUs (Intel Xeon).", "rev-vdW-DF2 force constants of an adsorbate by finite differences in our DFT code, 2 runs (124 atoms): 410 to 527 s each on 16 vCPUs (AMD EPYC)."]}